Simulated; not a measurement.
{"formula": "NiIrSn4", "space_group": "P4/mmm", "property": "Mössbauer parameters", "of": {"nucleus": "193Ir"}, "method": {"name": "r²SCAN", "program": "dft", "known_error": "These runs use's own PAW data, which differ from the ground state's."}, "notes": ["Spin–orbit coupling is left out, which can move the gradients at and beside Ir and Sn. In our tests it moved some heavy elements' by next to nothing, and Bi's in Bi₂Se₃ by over half.", "The remaining notes are on the crystal's structure and ground state.", "r²SCAN puts grey tin, the reference for Sn, about 0.1 eV per atom too far below white tin, the metal (against the real difference in Mehl et al., arXiv:2010.07168). So a metal's formation energy can be about 0.1 eV too high for each Sn atom, as our fit to measured intermetallics also finds, with a wide scatter. That changes its energy above the hull only where elemental Sn is a competing phase."], "structure": {"cell": {"a": 4.459, "c": 6.257}, "sites": [["Ni", "1a", 0, 0, 0], ["Ir", "1d", 0.5, 0.5, 0.5], ["Sn", "4i", 0, 0.5, 0.2441]], "relaxed_in": "r²SCAN", "starting_structure": "a calculated one from the Alexandria database"}, "values": {"sites": {"Ir": {"isomer_shift_mm_per_s": -0.27, "quadrupole_splitting_mm_per_s": 0.73, "Vzz_1e21_V_per_m2": 4.72, "asymmetry": 0, "Vzz_axis": "along c"}}}, "ground_state": {"method": "r²SCAN", "program": "dft", "energy_above_hull_meV_per_atom": 1, "magnetic_order": "none"}, "notes_on_the_results": {"notes": ["The parameters are for atoms at rest. Velocities are for the γ ray of 73 keV. The splitting has the sign of eQVzz, for the ground level's tabulated quadrupole moment Q of +751 mb (Stone, IAEA, INDC(NDS)-0833, 2021).", "By Löwdin's projections in the DFT code, Ir's d orbitals hold 8.26 electrons, and dxy + dx²−y² − (dxz + dyz)/2 − dz² is +0.04, with z along the axis of Vzz. These counts move charge from anions to cations, so they compare only between sites with like neighbours, and to about 0.03 electron. A positive imbalance makes Vzz more positive, but uneven p orbitals, which aren't counted, often outweigh it.", "The isomer shift is against Ir metal, from the density at the nucleus by a straight line that is fitted to the measured shifts of 7 sites. So few sites make the known error itself unsure, and five of them are complex ions, which we calculated in salts of our own choice."]}, "run_times": {"this_property": ["r²SCAN single point with electric field gradients (6 atoms, 3,042 k-points): 37 s on 4 vCPUs (Intel Xeon).", "r²SCAN single point with electric field gradients on a coarser k-mesh as a check (6 atoms, 1,372 k-points): 20 s on 4 vCPUs (Intel Xeon).", "r²SCAN single point (6 atoms, 720 k-points): 17 s on 4 vCPUs (AMD EPYC).", "Together these used 4.9 vCPU-minutes."]}}